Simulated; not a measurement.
{"formula": "NiPd6Zn", "space_group": "P4/mmm", "property": "Bader charges", "method": {"name": "r²SCAN, with Bader's analysis of the density", "program": "our DFT code", "known_error": "In our tests on over 100 crystals, our DFT code's and VASP's mean charges of an element differed by 0.01 e in the median, and by about 0.3 e at most, in perchlorates, where our DFT code's match a calculation with all the electrons."}, "notes": ["Sites are numbered by element in the order of the structure's list, and are given only where an element's atoms differ by 0.05 e or more.", "A Bader charge is not an oxidation state: in a salt it's usually smaller, and in an alloy it also counts how the atoms share the space.", "Our own script averages the atoms' charges, and gives any maximum of the density on a bond between two like atoms of a non-metal or metalloid to those atoms.", "Electrons between the atoms, as in an electride, count as an atom's unless the density has a maximum there.", "The remaining notes are on the crystal's structure and ground state.", "r²SCAN can give a metal moments that are too large, or that the real one lacks, and can choose the wrong order."], "structure": {"cell": {"a": 3.859, "c": 7.665}, "sites": [["Ni", "1a", 0, 0, 0], ["Pd", "1c", 0.5, 0.5, 0], ["Pd", "1d", 0.5, 0.5, 0.5], ["Pd", "4i", 0, 0.5, 0.246], ["Zn", "1b", 0, 0, 0.5]], "relaxed_in": "r²SCAN", "starting_structure": "a calculated one from the Alexandria database"}, "values": {"mean_charges_e": {"Ni": 0.39, "Pd": -0.16, "Zn": 0.57}, "charges_of_unlike_sites_e": {"Pd1": -0.12, "Pd2": -0.19, "Pd3": -0.16}, "mean_basin_volumes_Å3": {"Ni": 11.1, "Pd": 15.3, "Zn": 11.2}}, "ground_state": {"method": "r²SCAN", "program": "our DFT code", "energy_above_hull_meV_per_atom": 45, "magnetic_order": "ferromagnetic"}, "run_times": {"this_property": ["Our DFT code, r²SCAN single point with Bader charges (8 atoms, 800 k-points, spin-polarised): 73 s on 4 vCPUs (AMD EPYC)."]}}